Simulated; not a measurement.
{"formula": "C19H10AuClF4NPS", "space_group": "P-1", "property": "Bader charges", "method": {"name": "r²SCAN+rVV10, with Bader's analysis of the density", "program": "our DFT code", "known_error": "In our tests on over 100 crystals, our DFT code's and VASP's mean charges of an element differed by 0.01 e in the median, and by about 0.3 e at most, in perchlorates, where our DFT code's match a calculation with all the electrons."}, "notes": ["Sites are numbered by element in the order of the structure's list, and are given only where an element's atoms differ by 0.05 e or more.", "A Bader charge is not an oxidation state: in a salt it's usually smaller, and in an alloy it also counts how the atoms share the space.", "Our own script averages the atoms' charges, and gives any maximum of the density on a bond between two like atoms of a non-metal or metalloid to those atoms.", "The values leave out spin–orbit coupling.", "The remaining notes are on the crystal's structure and ground state.", "In a crystal of molecules, the gap in r²SCAN+rVV10 was typically 35 to 45% narrower than by G₀W₀ in our tests."], "values": {"mean_charges_e": {"N": -1.24, "H": 0.07, "Au": 0.08, "C": 0.07, "P": 2.09, "S": 0.32, "Cl": -0.55, "F": -0.67}, "charges_of_unlike_sites_e": {"C1": -0.69, "C2": -0.03, "C3": -0.69, "C4": -0.02, "C5": -0.02, "C6": -0.03, "C7": -0.04, "C8": -0.02, "C9": -0.03, "C10": -0.04, "C11": -0.03, "C12": 0.57, "C13": -0.17, "C14": -0.02, "C15": 0.62, "C16": 0.66, "C17": -0.03, "C18": 0.64, "C19": 0.64}, "mean_basin_volumes_Å3": {"N": 15.5, "H": 6.3, "Au": 32.0, "C": 10.6, "P": 9.3, "S": 24.8, "Cl": 33.6, "F": 15.6}}, "structure": {"cell": {"a": 8.214, "b": 10.037, "c": 11.368, "alpha": 97.76, "beta": 97.12, "gamma": 96.18}, "sites": [["N", "2i", 0.2517, 0.0395, 0.2464], ["H", "2i", 0.0436, 0.9329, 0.7972], ["H", "2i", 0.0915, 0.8429, 0.0547], ["H", "2i", 0.158, 0.5563, 0.3006], ["H", "2i", 0.1755, 0.6818, 0.8953], ["H", "2i", 0.2369, 0.396, 0.14], ["H", "2i", 0.2536, 0.4606, 0.9391], ["H", "2i", 0.2647, 0.3194, 0.731], ["H", "2i", 0.3154, 0.8879, 0.8893], ["H", "2i", 0.4383, 0.9418, 0.0946], ["H", "2i", 0.4644, 0.725, 0.1724], ["Au", "2i", 0.0389, 0.7463, 0.4793], ["C", "2i", 0.1235, 0.7108, 0.1888], ["C", "2i", 0.127, 0.7462, 0.074], ["C", "2i", 0.1361, 0.1303, 0.7602], ["C", "2i", 0.1501, 0.0084, 0.8042], ["C", "2i", 0.1647, 0.585, 0.2127], ["C", "2i", 0.1756, 0.6565, 0.985], ["C", "2i", 0.2032, 0.9761, 0.3306], ["C", "2i", 0.2108, 0.4953, 0.1223], ["C", "2i", 0.2181, 0.5313, 0.0092], ["C", "2i", 0.2756, 0.2259, 0.7678], ["C", "2i", 0.304, 0.9831, 0.8559], ["C", "2i", 0.3615, 0.1513, 0.2942], ["C", "2i", 0.3971, 0.1732, 0.4209], ["C", "2i", 0.428, 0.2004, 0.821], ["C", "2i", 0.4387, 0.2417, 0.229], ["C", "2i", 0.4196, 0.6273, 0.5861], ["C", "2i", 0.4422, 0.0787, 0.865], ["C", "2i", 0.4541, 0.648, 0.7113], ["C", "2i", 0.4933, 0.7165, 0.5201], ["P", "2i", 0.0567, 0.8228, 0.3063], ["S", "2i", 0.2869, 0.0468, 0.4778], ["Cl", "2i", 0.0145, 0.6735, 0.6597], ["F", "2i", 0.3172, 0.5191, 0.5312], ["F", "2i", 0.4097, 0.2227, 0.1095], ["F", "2i", 0.383, 0.5591, 0.772], ["F", "2i", 0.46, 0.693, 0.4006]], "relaxed_in": "r²SCAN+rVV10", "starting_structure": "a measured one from the Crystallography Open Database"}, "ground_state": {"method": "r²SCAN+rVV10", "program": "our DFT code", "energy_above_hull_meV_per_atom": 341, "magnetic_order": "none"}, "notes_on_the_results": {"notes": ["The basins leave out 3% of the cell, where the density is under 0.001 electrons per bohr³."]}, "run_times": {"this_property": ["Our DFT code, r²SCAN+rVV10 single point with Bader charges (76 atoms, 48 k-points): 64 s on 16 vCPUs (Intel Xeon)."]}}